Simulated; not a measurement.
{"formula": "NaMgAl(SO4)3", "space_group": "R3c", "property": "orbital make-up of the electronic states", "method": {"name": "r²SCAN, with Löwdin's projections of the states", "program": "our DFT code", "known_error": "In our tests on 61 crystals, our DFT code and VASP agreed within 0.05 eV on a centre and 1 point on a share nine times in ten, but another choice of orbitals often changes a share by 10 to 60% of itself, and typically moves a centre by 0.1 eV, or by 0.3 for an early metal's d and 0.7 for a metal's p."}, "notes": ["Our DFT code projects the states on free atoms' orbitals, made orthogonal by Löwdin's method, and our own script averages over energy, so counts and shares are approximate.", "A shell's centre is the mean energy of the middle 80% of its filled states, over all its element's atoms, and its marks are the means around their 10% and 90% points. Its count includes its share of the bonds, so a formally empty shell has one too.", "What a shell has below the lowest energy that is counted, as in the 2s bands of N, O and F, is left out, so its count can be short.", "Energies are from the valence-band top, and states are counted down to −12 eV. A shell may have gaps between its marks, so its centre is a mean and needn't be a level. Weight in a distant band can pull a mark far out, and the centre too.", "The shares of the highest filled and the lowest empty state are means over any states that are degenerate with them. Those within 0.3 eV can differ, since a flatter band nearby can outweigh that state.", "The remaining notes are on the crystal's structure and ground state.", "The gap in r²SCAN is typically 20 to 30% too narrow, by our tests."], "caution": "Some of these results are doubtful; see the notes after them.", "values": {"filled_shells": {"Al 3p": {"electrons_per_atom": 0.8, "centre_eV": -7.08, "lower_mark_eV": -9.9, "upper_mark_eV": -3.2}, "S 3p": {"electrons_per_atom": 1.2, "centre_eV": -6.52, "lower_mark_eV": -7.9, "upper_mark_eV": -3.5}, "O 2p": {"electrons_per_atom": 5.0, "centre_eV": -3.18, "lower_mark_eV": -7.6, "upper_mark_eV": -0.6}}, "shares_within_0.3_eV_of_the_valence_band_top_percent": {"O 2p": 99, "the rest": 1}, "shares_within_0.3_eV_of_the_conduction_band_bottom_percent": {"S 3p": 5, "O 2p": 4, "Al 3p": 1, "the rest": 90}, "shares_of_the_highest_filled_state_percent": {"O 2p": 99, "the rest": 1}, "shares_of_the_lowest_empty_state_percent": {"S 3p": 4, "O 2p": 3, "the rest": 92}}, "structure": {"cell": {"a": 8.401, "c": 21.506}, "sites": [["Na", "6a", 0, 0, 0.0008], ["Mg", "6a", 0, 0, 0.143], ["Al", "6a", 0, 0, 0.3513], ["S", "18b", 0.0488, 0.37, 0.4145], ["O", "18b", 0.0108, 0.202, 0.6922], ["O", "18b", 0.0429, 0.19, 0.4108], ["O", "18b", 0.1428, 0.472, 0.7527], ["O", "18b", 0.1581, 0.4613, 0.4713]], "relaxed_in": "r²SCAN", "starting_structure": "a calculated one from the Materials Project"}, "ground_state": {"method": "r²SCAN", "program": "our DFT code", "energy_above_hull_meV_per_atom": 8, "magnetic_order": "none"}, "notes_on_the_results": {"notes": ["The rest of the states lies in shells that aren't named, such as most elements' outer s, or in no orbital, as between the atoms. At the conduction-band bottom it is so large that the named shells are a poor description. Most metals' empty p shells aren't projected on, so their neighbours' counts and shares take in part of that weight."]}, "run_times": {"this_property": ["Our DFT code, r²SCAN single point with density of states (36 atoms, 4×4×4 k-mesh, 8×8×8 k-mesh for the density of states): 1.7 min on 16 vCPUs (Intel Xeon)."]}}